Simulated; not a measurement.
{"material": "amorphous Si₅₀B₄₄P₆ oxide", "nominal_atomic_percent": {"B": 15.66, "O": 64.41, "P": 2.14, "Si": 17.79}, "how_its_cells_were_made": "The learned potential PET-MAD-S 1.6 cooled 6 melts of about 101 atoms (starting temperature 4000 to 4500 K) at 110 to 120 K/ps, with its pressure corrected to DFT's, to 45% of their starting temperature, and then to 300 K in a few ps. VASP, in r²SCAN+rVV10 without spin, then relaxed each glass's atoms and volume at 0 K. Springs kept the hot anions from pairing. So fast a quench leaves more disorder than a real glass has, and the composition may really crystallise or unmix.", "cell": "Number 2 of 6. One cell's values scatter about the glass's.", "atoms_in_the_cell": {"B": 16, "O": 65, "P": 2, "Si": 18}, "structure": {"method": "A learned potential's quench, last relaxed in r²SCAN+rVV10 by our DFT code.", "cubic_cell_side_angstrom": 11.184, "positions_angstrom": {"B": [[6.79, 7.44, 1.65], [0.81, 8.69, 7.81], [5.63, 9.09, 7.92], [8.17, 3.65, 10.1], [3.81, 7.61, 5.0], [10.23, 7.48, 8.81], [4.73, 2.16, 6.8], [10.59, 4.67, 5.79], [2.23, 6.77, 6.81], [4.15, 10.31, 0.94], [4.94, 5.63, 5.81], [9.1, 1.92, 0.41], [1.11, 5.55, 4.12], [2.12, 10.49, 10.81], [8.93, 8.64, 1.72], [8.37, 5.53, 6.17]], "O": [[5.17, 6.4, 10.55], [7.6, 8.54, 1.48], [4.92, 10.69, 11.04], [0.72, 8.8, 2.04], [7.09, 6.25, 1.07], [4.02, 3.49, 2.73], [0.38, 0.41, 1.78], [10.85, 8.68, 8.56], [10.93, 0.51, 8.61], [1.03, 4.47, 10.57], [1.34, 7.44, 7.59], [0.77, 3.03, 1.65], [5.12, 5.44, 7.16], [1.84, 0.38, 4.68], [10.8, 10.3, 3.83], [0.76, 10.5, 10.71], [0.42, 6.56, 3.54], [9.55, 5.5, 5.46], [10.79, 6.52, 9.61], [8.01, 4.55, 7.01], [0.45, 6.45, 0.91], [10.48, 3.75, 6.8], [8.04, 9.18, 6.32], [4.18, 1.2, 5.98], [3.34, 5.32, 0.84], [6.09, 2.31, 6.84], [10.78, 0.28, 6.09], [2.56, 2.87, 4.87], [2.29, 6.78, 10.21], [6.55, 8.12, 8.16], [7.17, 0.37, 5.64], [7.47, 2.7, 4.71], [9.09, 3.41, 9.1], [0.92, 1.9, 10.45], [3.86, 8.59, 4.06], [1.32, 9.87, 7.36], [8.48, 1.97, 6.96], [9.51, 2.09, 1.7], [7.61, 6.66, 6.12], [2.79, 10.2, 0.78], [4.98, 0.76, 8.82], [2.58, 5.49, 7.15], [7.35, 4.74, 10.08], [4.94, 6.89, 5.28], [5.54, 9.76, 6.74], [9.55, 9.85, 1.54], [3.06, 2.85, 0.37], [9.01, 7.29, 8.21], [0.59, 4.8, 5.15], [5.67, 7.62, 2.41], [1.78, 1.3, 7.06], [5.54, 4.04, 0.62], [10.95, 1.8, 3.89], [4.6, 4.56, 5.03], [4.76, 10.08, 2.12], [2.65, 7.43, 5.69], [4.74, 9.39, 8.94], [9.62, 7.54, 2.17], [2.38, 5.25, 3.72], [6.33, 9.54, 4.2], [3.91, 3.08, 7.4], [8.15, 2.79, 11.16], [3.7, 4.72, 9.38], [9.67, 0.95, 10.8], [2.84, 10.8, 9.66]], "P": [[7.29, 1.89, 5.92], [4.42, 10.81, 9.54]], "Si": [[6.78, 9.99, 5.69], [9.05, 3.4, 7.5], [3.38, 4.03, 4.11], [2.6, 1.45, 5.65], [3.62, 5.89, 10.51], [3.83, 4.64, 7.79], [11.0, 1.87, 2.28], [0.83, 6.08, 10.59], [0.2, 0.39, 4.61], [11.13, 0.66, 10.18], [5.19, 8.97, 3.2], [4.03, 3.88, 1.18], [7.84, 7.82, 7.21], [11.0, 10.13, 2.23], [1.46, 3.11, 0.16], [0.64, 0.18, 7.32], [0.05, 7.33, 2.18], [6.3, 5.34, 11.17]]}}, "density": {"method": "The volume that VASP's r²SCAN+rVV10 gave after the learned potential's quench.", "known_error": "It was 4% from the measured density (root mean square) in 45 oxide glasses and dense films.", "g_per_cm3": 2.11}, "thermal_conductivity": {"method": "Calculated by the harmonic theory of Allen and Feldman, in r²SCAN+rVV10 without spin, by our plane-wave PAW DFT code. That relaxed the cell's atoms again at its volume, to 0.003 eV/Å, and found its force constants by perturbation theory, at 500 eV and Γ. They were interpolated to 4×4×4 wavevectors, with the long-ranged forces of the Born charges. A mode's diffusivity sums its couplings to the others by the heat flux, and we gave that sum's delta function a Gaussian's standard deviation of 1.8 meV, which is four spacings of the lower half of the modes. The modes have Bose–Einstein statistics, and the structure is frozen at every temperature. Anharmonicity, the long free paths of sound waves, any electrons' heat and a film's interfaces are left out.", "known_error": "It usually reads low, and it failed its check on films. For about 55 bulk oxide glasses at room temperature, it gave a median 0.8 of the measured value, and 0.65 to 1.1 for eight in ten. About a quarter of those were measured as diffusivities, which we multiplied by our own heat capacities. For 19 oxide and nitride films the median was 0.8 too, but that range was 0.5 to 1.6, and it predicted the changes between one laboratory's films no better than assuming none. In–Zn and In–Ga–Zn oxides read 0.45 to 0.75, and no oxide of Hf or Zr could be checked. Other temperatures are nearly unchecked, and the cold values can be much lower still, as Si₃N₄'s was at 100 K.", "at_300_k_w_per_m_k": 0.669, "along_x_y_and_z_at_300_k_w_per_m_k": [0.556, 0.671, 0.779], "by_temperature_w_per_m_k": {"100 K": 0.334, "150 K": 0.454, "200 K": 0.543, "250 K": 0.613, "300 K": 0.669, "400 K": 0.752, "500 K": 0.81, "600 K": 0.851}}, "dielectric_response": {"method": "Perturbation theory in r²SCAN+rVV10 by our DFT code, on a shifted 2×2×2 mesh, with the ions' part from the harmonic modes at Γ. One soft mode can dominate that part in a cell.", "known_error": "These weren't themselves checked against measurements. In 356 oxide cells both constants were a median 2% above those of a method in VASP, whose static constant erred by about 25% against measured oxides. That one was 1.6 to 1.8 times too high for five of nine films with much La or Zr, and only 0.4 to 0.6 of the four highest measured constants, those of Nb₂O₅, SrTa₂O₆, LaLuO₃ and a bismuth borate.", "electronic_dielectric_constant": 2.16, "static_dielectric_constant": 3.65, "mean_born_charges_e": {"B": 2.22, "O": -1.53, "P": 3.38, "Si": 3.19}}, "run_times": ["r²SCAN+rVV10 relaxation, perturbation theory with a field and Allen–Feldman sums in our DFT code (101 atoms): 404 s on 16 vCPUs (AMD EPYC)."]}